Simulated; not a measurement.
{"material": "amorphous SiO₂/largely crystalline HfO₂ with an oxide layer of 75% Nb and 25% La", "family": "dipole layers between amorphous silica and largely crystalline hafnia", "design": {"dopant": "Nb", "codopant": "La", "share": 25}, "added_cations_1e14_per_cm2": {"La": 1.81, "Nb": 5.44}, "method": "Learned potentials made this structure. NEP89 quenched the two films, and PET-MAD relaxed them, and then, with every mass set to 25 u, melted the middle of the stack at 5000 K, held it at 3200 K for 4.5 ps, cooled it to 1400 K in 9 ps and then to 100 K, and relaxed it. r²SCAN at 500 eV (PAW, Γ point, dipole correction) then relaxed it for up to 12 steps, towards 0.12 eV/Å. Atoms tagged 0 stayed where the potentials put them, and those tagged 2 moved as one body. The undoped stacks' and crystalline oxides' values were calculated beforehand in the DFT code, with the same PAW files. A threshold shift is the vacuum step of a blank, which is the same stack with a layer of HfO₂, less this stack's.", "check_against_measurements": "This method missed its check: for six elements, differences between mean shifts were 0.32 V off, where 0.25 was allowed and predicting no change gives 0.44. That supports a large change's direction, and not its size. The other quantities are unchecked. No measured shift was compared for Nb.", "limits": "There is no silicon channel, gate metal or fixed charge, and the layer was put at the interface by hand. The potentials have no explicit long-range electrostatics. PET-MAD's energies favour large dipoles more than r²SCAN's do, so it probably exaggerates differences between layers. The slab's free faces can set its gap. The melt's height is fixed by an assumed volume for each oxide, which the added thickness mostly repeats.", "note": "This is one small glass. Its step scatters from glass to glass by 0.6 to 1.2 V, depending on the layer, so only the mean of many is a prediction. A state's shares are as the DFT code divides it among the atoms, and another division would give other shares.", "zero_of_the_shifts": "The blank only adds HfO₂ to HfO₂, which should shift nothing, yet its vacuum step lies 0.26 ± 0.05 V from that of the stack with no layer, for an unknown cause. So the zero of these shifts is unsure by about that much, and those from the blank were mostly more negative than the measured ones. This layer's mean shift is negative from the blank and positive from the stack with no layer, so the calculation doesn't show which way it moves a threshold.", "threshold_shift_of_all_cells_V": {"mean": -0.256, "standard_error": 0.071, "cells": 127, "mean_from_the_stack_with_no_layer": 0.009}, "r2SCAN": {"vacuum_step_hafnia_less_silica_eV": -1.194, "slab_gap_eV": 3.564, "highest_filled_state_shares": {"Si": 0.0, "O": 0.95, "Hf": 0.05, "Nb": 0.0, "La": 0.0}, "lowest_empty_state_shares": {"Si": 0.01, "O": 0.32, "Hf": 0.02, "Nb": 0.63, "La": 0.02}, "threshold_shift_V": 0.343, "largest_force_left_eV_per_angstrom": 0.102, "dopants": {"La": {"effective_coordination_number": 4.62, "oxygen_bond_angstrom": 2.423, "share_of_its_oxygens_on_Si": 0.5, "share_of_its_oxygens_on_Hf": 0.4}, "Nb": {"effective_coordination_number": 5.2, "oxygen_bond_angstrom": 1.942, "share_of_its_oxygens_on_Si": 0.22, "share_of_its_oxygens_on_Hf": 0.63}}, "Si_O_Si_bridges": 44, "oxygens_on_one_Si": 8, "O_O_bonds": 0}, "structure_from_the_learned_potentials": {"cell_angstrom": [10.5, 10.5, 29.0], "elements": "Si O Si O O O O O O Si O O O O Si Si O Si O Si O O O O Si O Si Si O O Si O O Si Si Si O O O Si O Si O O O Si Si Si Si O O O O O O O O O O O Si Si O O Si O O Si O O O O O O O Hf Hf O O Hf O O O Hf O O Hf O Hf O O Hf O Hf O O Hf Hf O O Hf O O Hf O O O O Hf Hf Hf O O O O O Hf O Hf O O O O O O O O Hf Hf O O O Hf Hf Hf O O O O O O Hf Hf O Nb O Nb O O O O Nb O O O O La O O Nb O O La Nb O O O O Nb O", "tags": "00010100001101010001111001111001111101100101001000011001000111011110001111212111112121212121211111221211212122221112212222211211122122121222122211111111111111111111111111", "positions_angstrom": [[9.522, 5.212, 6.259], [1.116, 10.161, 7.469], [8.882, 2.516, 6.252], [1.722, 10.068, 11.674], [2.77, 6.05, 5.426], [8.182, 5.801, 12.161], [8.828, 3.955, 5.475], [6.67, 3.954, 8.825], [2.35, 8.626, 5.544], [1.227, 9.735, 5.88], [0.162, 8.098, 12.422], [0.168, 4.758, 11.733], [7.623, 1.512, 5.985], [4.534, 8.164, 10.03], [9.323, 7.994, 6.198], [3.417, 4.437, 9.023], [2.025, 3.406, 5.164], [4.542, 7.228, 8.709], [2.175, 1.933, 7.214], [2.363, 0.96, 11.149], [8.359, 0.944, 10.493], [0.107, 1.095, 9.054], [3.821, 1.2, 11.82], [5.944, 7.46, 7.891], [6.15, 8.318, 6.511], [4.748, 9.259, 12.389], [9.744, 8.62, 13.672], [10.136, 7.922, 9.312], [2.699, 0.756, 9.56], [8.635, 5.38, 7.626], [1.447, 2.0, 5.757], [6.458, 0.609, 12.576], [6.313, 2.37, 10.801], [4.857, 0.331, 12.69], [9.323, 5.383, 11.071], [1.526, 3.88, 11.528], [1.71, 0.561, 5.036], [4.269, 3.101, 9.315], [10.237, 6.328, 18.322], [3.375, 7.465, 5.995], [9.518, 6.581, 5.416], [7.478, 1.614, 11.685], [7.717, 8.217, 6.091], [4.348, 5.734, 9.293], [3.365, 7.484, 7.62], [2.111, 4.739, 6.14], [1.441, 8.468, 11.484], [8.258, 4.146, 8.602], [6.875, 0.624, 7.151], [3.033, 4.495, 7.436], [9.944, 7.774, 7.705], [8.415, 2.294, 12.783], [1.399, 2.241, 11.383], [5.924, 9.937, 6.603], [8.842, 2.826, 7.85], [9.432, 9.278, 9.793], [4.935, 7.755, 5.539], [0.576, 4.932, 6.638], [10.242, 9.147, 5.51], [1.155, 8.064, 9.928], [9.162, 0.284, 9.261], [5.82, 2.673, 9.291], [5.98, 1.523, 8.143], [9.526, 6.651, 10.09], [4.346, 7.908, 11.626], [8.86, 4.195, 10.081], [5.873, 7.48, 14.932], [1.67, 0.915, 8.367], [10.326, 1.927, 5.88], [8.086, 10.448, 7.996], [2.216, 4.416, 10.133], [2.773, 7.626, 11.927], [6.803, 1.19, 18.372], [8.443, 4.978, 16.473], [1.593, 4.729, 23.959], [8.601, 5.142, 18.635], [8.598, 6.174, 22.429], [5.192, 8.929, 20.119], [6.742, 9.181, 18.091], [10.478, 7.75, 19.772], [1.933, 1.861, 14.712], [1.855, 10.449, 16.51], [6.841, 2.338, 21.953], [8.469, 0.018, 18.357], [1.586, 2.286, 23.896], [5.126, 3.745, 20.042], [3.341, 3.582, 23.535], [3.338, 9.296, 18.423], [6.843, 3.588, 23.54], [1.502, 3.71, 19.863], [5.096, 9.98, 23.956], [3.396, 7.819, 19.827], [10.34, 7.581, 21.938], [1.646, 10.467, 18.694], [8.535, 1.181, 20.264], [8.248, 7.916, 13.802], [1.337, 5.017, 18.192], [3.287, 2.715, 19.81], [6.846, 10.308, 22.142], [8.598, 9.986, 23.953], [6.84, 2.528, 19.867], [3.346, 5.052, 22.144], [5.342, 5.168, 16.647], [5.09, 10.402, 18.666], [10.342, 10.308, 22.132], [5.037, 6.358, 20.31], [3.34, 2.331, 21.948], [0.116, 8.176, 15.001], [5.096, 0.923, 22.433], [10.346, 8.835, 23.522], [1.593, 0.92, 22.421], [10.334, 2.335, 21.942], [3.97, 2.828, 15.834], [1.736, 6.436, 19.996], [8.758, 8.935, 19.643], [8.594, 2.293, 23.905], [5.096, 6.171, 22.432], [10.176, 3.797, 18.203], [3.347, 8.834, 23.526], [6.856, 7.586, 21.947], [3.349, 7.58, 21.943], [3.348, 10.304, 22.135], [5.09, 4.732, 23.964], [10.327, 1.004, 18.41], [5.033, 1.22, 20.274], [1.595, 7.538, 23.891], [1.372, 4.235, 16.158], [10.28, 2.514, 19.809], [4.182, 6.828, 16.004], [8.605, 7.542, 23.904], [6.845, 5.059, 22.15], [3.251, 1.412, 18.22], [8.594, 0.927, 22.427], [1.595, 6.166, 22.425], [6.948, 7.871, 19.789], [5.088, 2.289, 23.909], [8.65, 6.47, 20.314], [5.101, 7.539, 23.902], [8.595, 4.737, 23.96], [10.344, 5.053, 22.139], [1.631, 1.255, 20.303], [6.851, 8.836, 23.532], [10.341, 3.582, 23.531], [1.596, 9.98, 23.946], [3.376, 1.023, 15.802], [3.512, 5.455, 14.799], [1.461, 8.406, 16.276], [8.576, 10.497, 16.352], [6.779, 3.862, 18.165], [2.276, 4.051, 12.948], [4.472, 0.506, 14.25], [2.573, 3.818, 14.86], [6.671, 4.932, 14.27], [6.885, 6.357, 18.498], [1.998, 6.722, 16.897], [3.136, 8.472, 15.401], [6.683, 9.779, 15.375], [4.89, 0.073, 16.62], [4.227, 6.886, 18.083], [6.932, 4.102, 16.058], [7.392, 2.41, 15.56], [0.464, 8.852, 17.927], [9.54, 1.657, 14.673], [5.163, 5.192, 18.664], [5.412, 6.802, 12.202], [9.461, 10.188, 13.68], [1.578, 9.004, 20.182], [3.382, 4.381, 18.399], [6.877, 6.535, 13.409], [8.527, 3.713, 20.091]]}, "structure_after_r2SCAN": {"cell_angstrom": [10.5, 10.5, 29.0], "elements": "Si O Si O O O O O O Si O O O O Si Si O Si O Si O O O O Si O Si Si O O Si O O Si Si Si O O O Si O Si O O O Si Si Si Si O O O O O O O O O O O Si Si O O Si O O Si O O O O O O O Hf Hf O O Hf O O O Hf O O Hf O Hf O O Hf O Hf O O Hf Hf O O Hf O O Hf O O O O Hf Hf Hf O O O O O Hf O Hf O O O O O O O O Hf Hf O O O Hf Hf Hf O O O O O O Hf Hf O Nb O Nb O O O O Nb O O O O La O O Nb O O La Nb O O O O Nb O", "tags": "00010100001101010001111001111001111101100101001000011001000111011110001111212111112121212121211111221211212122221112212222211211122122121222122211111111111111111111111111", "positions_angstrom": [[9.522, 5.212, 6.259], [1.116, 10.161, 7.469], [8.882, 2.516, 6.252], [1.903, 10.106, 11.687], [2.77, 6.05, 5.426], [8.364, 5.955, 12.042], [8.828, 3.955, 5.475], [6.67, 3.954, 8.825], [2.35, 8.626, 5.544], [1.227, 9.735, 5.88], [0.296, 8.136, 12.264], [0.236, 4.684, 11.75], [7.623, 1.512, 5.985], [4.562, 8.236, 9.962], [9.323, 7.994, 6.198], [3.439, 4.443, 9.002], [2.025, 3.406, 5.164], [4.542, 7.228, 8.709], [2.175, 1.933, 7.214], [2.509, 0.993, 11.119], [8.397, 0.94, 10.442], [0.126, 1.097, 9.052], [4.0, 1.259, 11.69], [5.944, 7.46, 7.891], [6.15, 8.318, 6.511], [4.881, 9.337, 12.283], [9.943, 8.744, 13.507], [10.268, 7.95, 9.281], [2.737, 0.768, 9.522], [8.635, 5.38, 7.626], [1.447, 2.0, 5.757], [6.632, 0.65, 12.56], [6.369, 2.382, 10.784], [5.011, 0.396, 12.598], [9.473, 5.393, 11.012], [1.63, 3.897, 11.471], [1.71, 0.561, 5.036], [4.284, 3.113, 9.327], [10.653, 6.51, 18.052], [3.375, 7.465, 5.995], [9.518, 6.581, 5.416], [7.588, 1.673, 11.625], [7.717, 8.217, 6.091], [4.354, 5.744, 9.309], [3.365, 7.484, 7.62], [2.111, 4.739, 6.14], [1.606, 8.526, 11.394], [8.258, 4.146, 8.602], [6.875, 0.624, 7.151], [3.033, 4.495, 7.436], [9.944, 7.774, 7.705], [8.566, 2.416, 12.632], [1.524, 2.25, 11.413], [5.924, 9.937, 6.603], [8.842, 2.826, 7.85], [9.478, 9.257, 9.774], [4.935, 7.755, 5.539], [0.576, 4.932, 6.638], [10.242, 9.147, 5.51], [1.303, 8.21, 9.822], [9.192, 0.259, 9.234], [5.831, 2.672, 9.29], [5.98, 1.523, 8.143], [9.841, 6.598, 10.02], [4.464, 7.975, 11.56], [8.896, 4.225, 10.061], [6.145, 7.699, 14.744], [1.67, 0.915, 8.367], [10.326, 1.927, 5.88], [8.086, 10.448, 7.996], [2.182, 4.416, 10.03], [2.901, 7.652, 11.872], [7.28, 1.362, 18.113], [8.802, 5.094, 16.18], [2.051, 4.912, 23.683], [9.033, 5.311, 18.336], [9.056, 6.357, 22.153], [5.658, 9.097, 19.869], [7.215, 9.348, 17.838], [10.904, 7.92, 19.51], [2.261, 2.084, 14.661], [2.23, 10.565, 16.284], [7.299, 2.521, 21.677], [8.941, 0.184, 18.114], [2.045, 2.468, 23.621], [5.563, 3.932, 19.801], [3.8, 3.764, 23.26], [3.796, 9.542, 18.214], [7.301, 3.771, 23.264], [1.932, 3.899, 19.628], [5.554, 10.162, 23.68], [3.834, 8.031, 19.574], [10.798, 7.764, 21.662], [2.062, 10.634, 18.45], [8.988, 1.364, 19.998], [8.457, 8.069, 13.688], [1.768, 5.221, 17.968], [3.718, 2.91, 19.538], [7.304, 10.491, 21.867], [9.057, 10.169, 23.678], [7.275, 2.707, 19.598], [3.804, 5.235, 21.868], [5.708, 5.378, 16.424], [5.596, 10.55, 18.413], [10.801, 10.49, 21.856], [5.509, 6.548, 20.051], [3.799, 2.514, 21.672], [0.367, 8.36, 14.815], [5.554, 1.105, 22.158], [10.804, 9.018, 23.246], [2.052, 1.102, 22.145], [10.793, 2.518, 21.666], [4.409, 3.067, 15.542], [2.177, 6.622, 19.739], [9.2, 9.113, 19.421], [9.052, 2.476, 23.629], [5.554, 6.353, 22.156], [10.617, 3.98, 17.941], [3.806, 9.016, 23.25], [7.314, 7.769, 21.671], [3.808, 7.762, 21.667], [3.806, 10.487, 21.859], [5.548, 4.914, 23.688], [10.772, 1.198, 18.16], [5.456, 1.408, 19.971], [2.054, 7.721, 23.615], [1.798, 4.488, 15.97], [10.719, 2.705, 19.542], [4.488, 7.015, 15.798], [9.064, 7.725, 23.628], [7.303, 5.242, 21.874], [3.594, 1.67, 17.863], [9.052, 1.109, 22.151], [2.053, 6.348, 22.149], [7.4, 8.029, 19.524], [5.547, 2.471, 23.634], [9.09, 6.637, 20.036], [5.559, 7.722, 23.626], [9.053, 4.919, 23.685], [10.803, 5.235, 21.864], [2.104, 1.441, 20.03], [7.309, 9.019, 23.256], [10.8, 3.765, 23.256], [2.055, 10.162, 23.67], [3.728, 1.274, 15.727], [3.875, 5.661, 14.54], [1.786, 8.588, 16.015], [9.014, 10.714, 16.108], [7.159, 4.029, 17.909], [2.527, 4.182, 12.77], [4.614, 0.622, 14.128], [2.953, 4.027, 14.657], [6.885, 5.088, 14.09], [7.325, 6.53, 18.217], [2.399, 6.942, 16.71], [3.412, 8.603, 15.088], [7.099, 10.011, 15.103], [5.318, 0.289, 16.403], [4.646, 7.099, 17.864], [7.262, 4.232, 15.834], [7.704, 2.541, 15.328], [0.838, 9.043, 17.707], [9.881, 1.817, 14.419], [5.592, 5.383, 18.424], [5.574, 6.896, 12.071], [9.667, 10.316, 13.445], [2.008, 9.181, 19.931], [3.811, 4.573, 18.169], [7.059, 6.7, 13.262], [8.95, 3.894, 19.801]]}, "run_times": ["melt and quench of 2 cells with the learned potential PET-MAD, 64 runs (170 atoms): 2,543 to 5,488 s each on 4 vCPUs (AMD EPYC, Intel Xeon).", "r²SCAN relaxation, 128 runs (170 atoms): 110 to 845 s each on 16 vCPUs (AMD EPYC, Intel Xeon).", "HSE06 single point, 4 runs (170 atoms): 463 to 545 s each on 16 vCPUs (AMD EPYC)."]}